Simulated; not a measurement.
{"formula": "BaPt2S4", "space_group": "P2_1/m", "property": "Seebeck coefficient against doping and temperature", "of": {"carriers": "holes"}, "method": {"name": "Boltzmann equation at a constant relaxation time, on r²SCAN's bands with spin–orbit coupling", "program": "The DFT code and BoltzTraP2 26.3.1", "known_error": "In our only tests with gaps over 1 eV in r²SCAN, on three oxides and TiCoSb, whose gaps reach 2.2 eV, it fell short of all 14 measured coefficients, typically by a third."}, "notes": ["BoltzTraP2 interpolated the bands from 287 k-points that symmetry leaves distinct, and misses further points near the edges by about 1 meV.", "Each mass is that of one parabolic band with as many holes and the same conductivity or Seebeck coefficient.", "The values without an axis are for grains of all orientations side by side. In so low a symmetry the axes are the conductivity's principal ones, which are found anew at each doping and temperature.", "While one sign of carrier conducts, the coefficient depends on how the relaxation time changes with energy, and not on its length. The second set of values has scattering in proportion to the density of states, which in doped crystals missed measurements by more, nearly always falling short, and sometimes had the wrong sign.", "The highest power factor is sought among the dopings of 10¹⁷ to 10²¹ per cm³ that give the coefficient the carriers' own sign, and leave the Fermi level within 0.5 eV of the gap.", "Doping only moves the Fermi level in the static crystal's bands, which is crude at 10²¹ per cm³. Phonon drag and polarons are left out, and whether the crystal can be so doped or so heated isn't calculated.", "The remaining notes are on the crystal's structure and ground state.", "The gap in r²SCAN is typically 20 to 30% too narrow, by our tests."], "caution": "Some of these results are doubtful; see the notes after them.", "values": {"net_doping_per_cm3": [1e+18, 1e+19, 1e+20, 1e+21], "seebeck_coefficient_microvolt_per_K": {"300 K": [684, 485, 288, 101], "600 K": [745, 546, 348, 152], "900 K": [757, 579, 381, 183]}, "seebeck_coefficient_with_scattering_by_density_of_states_microvolt_per_K": {"300 K": [655, 457, 260, 73], "600 K": [716, 517, 319, 123], "900 K": [646, 552, 354, 157]}, "seebeck_coefficient_by_axis_microvolt_per_K": {"best conducting": {"300 K": [695, 497, 299, 110], "600 K": [750, 552, 354, 154], "900 K": [750, 578, 380, 180]}, "second": {"300 K": [677, 479, 282, 99], "600 K": [750, 551, 354, 163], "900 K": [784, 592, 394, 200]}, "third": {"300 K": [675, 476, 278, 85], "600 K": [725, 527, 328, 128], "900 K": [723, 556, 358, 158]}}, "conductivity_over_relaxation_time_1e18_per_ohm_m_s": {"300 K": [0.015, 0.15, 1.5, 13], "600 K": [0.012, 0.12, 1.2, 11], "900 K": [0.0096, 0.095, 0.94, 8.5]}, "conductivity_over_relaxation_time_by_axis_1e18_per_ohm_m_s": {"best conducting": {"300 K": [0.018, 0.18, 1.8, 18], "600 K": [0.016, 0.16, 1.5, 14], "900 K": [0.013, 0.13, 1.2, 11]}, "second": {"300 K": [0.016, 0.16, 1.6, 13], "600 K": [0.013, 0.13, 1.3, 11], "900 K": [0.011, 0.11, 1.0, 9.7]}, "third": {"300 K": [0.011, 0.1, 1.0, 8.6], "600 K": [0.0076, 0.075, 0.74, 6.2], "900 K": [0.0055, 0.054, 0.53, 4.5]}}, "undoped_seebeck_coefficient_microvolt_per_K": {"900 K": -378}, "undoped_seebeck_coefficient_with_scattering_by_density_of_states_microvolt_per_K": {"900 K": -749}, "undoped_seebeck_coefficient_by_axis_microvolt_per_K": {"best conducting": {"900 K": -476}, "second": {"900 K": -529}, "third": {"900 K": 106}}, "undoped_conductivity_over_relaxation_time_1e18_per_ohm_m_s": {"900 K": 0.0022}, "undoped_conductivity_over_relaxation_time_by_axis_1e18_per_ohm_m_s": {"best conducting": {"900 K": 0.0036}, "second": {"900 K": 0.0018}, "third": {"900 K": 0.0013}}, "undoped_carriers_of_each_sign_per_cm3": {"900 K": 6.4e+16}, "fermi_level_below_the_valence_band_top_eV": {"300 K": [-0.15, -0.09, -0.03, 0.06], "600 K": [-0.35, -0.23, -0.11, 0.03], "900 K": [-0.56, -0.39, -0.21, -0.01]}, "conductivity_mass_in_electron_masses": {"300 K": [1.9, 1.9, 1.9, 2.1], "600 K": [2.4, 2.4, 2.4, 2.7], "900 K": [3.0, 3.0, 3.0, 3.3]}, "seebeck_mass_in_electron_masses": {"300 K": [4.4, 4.4, 4.3, 3.6], "600 K": [3.5, 3.5, 3.5, 3.1], "900 K": [3.0, 3.0, 3.0, 2.8]}, "highest_power_factor_over_relaxation_time_1e10_W_per_m_K2_s": {"300 K": 17, "600 K": 25, "900 K": 29}, "doping_at_that_power_factor_per_cm3": {"300 K": 4e+20, "600 K": 7e+20, "900 K": 9e+20}, "seebeck_coefficient_at_that_power_factor_microvolt_per_K": {"300 K": 169, "600 K": 184, "900 K": 190}, "gap_of_these_bands_eV": 1.42}, "structure": {"cell": {"a": 6.868, "b": 6.919, "c": 7.087, "beta": 109.72}, "sites": [["Ba", "2e", 0.2799, 0.25, 0.4939], ["Pt", "2a", 0, 0, 0], ["Pt", "2e", 0.5094, 0.25, 0.005], ["S", "2e", 0.0162, 0.25, 0.7861], ["S", "2e", 0.7877, 0.25, 0.5028], ["S", "4f", 0.3605, 0.0037, 0.1334]], "relaxed_in": "r²SCAN", "starting_structure": "a guess, made by putting other elements into another crystal's structure, and relaxing or resizing it with learned potentials"}, "ground_state": {"method": "r²SCAN", "program": "dft", "energy_above_hull_meV_per_atom": 0, "magnetic_order": "none"}, "notes_on_the_results": {"notes": ["The undoped crystal's own electrons and holes change the coefficient by 10 μV/K or more up to 10¹⁸ per cm³ at 900 K, and the second set's often at heavier doping and lower temperature too. Those values hang on the gap, and on giving electrons and holes the same relaxation time. r²SCAN usually makes a gap too narrow. HSE06 gives these bands a gap of 2.12 eV.", "The bands have a gap of 1.42 eV, against a gap of 1.42 eV without spin–orbit coupling.", "Within 0.3 eV of their top, the valence bands have maxima at a point near k = (0.3, 0.28, 0.1) (2 valleys) and at Γ (one valley, 0.15 eV lower). Here k is in the reciprocal axes of the conventional cell. Valleys with a barrier of under 15 meV between them count as one.", "The undoped values hang on the gap, and the coefficient above all on the assumption that electrons and holes have the same relaxation time. At 900 K they hold only for a perfect crystal, since a real one's defects can outnumber so few carriers. At 300 and 600 K the gap is too wide for the sums to give them."]}, "run_times": {"this_property": ["r²SCAN+SOC single point with band energies, 3 runs (14 atoms, 36 k-points): from 16 s (bands at 35 k-points) to 2.9 min (bands at 244 k-points) on 16 vCPUs, summing to 3.5 min.", "BoltzTraP2, band interpolation and Boltzmann transport (14 atoms, 12 bands, 287 irreducible k-points): 5 s on 4 vCPUs (AMD EPYC).", "BoltzTraP2, band interpolation and search for valleys (14 atoms, 12 bands, 287 irreducible k-points): 3 s on 4 vCPUs (AMD EPYC).", "Together these used 56 vCPU-minutes."]}}